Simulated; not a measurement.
{"formula": "YBiO3", "space_group": "C2/m", "property": "Seebeck coefficient against doping and temperature", "of": {"carriers": "electrons"}, "method": {"name": "Boltzmann equation at a constant relaxation time, on r²SCAN's bands with spin–orbit coupling", "program": "The DFT code and BoltzTraP2 26.3.1", "known_error": "In our only tests with gaps over 1 eV in r²SCAN, on three oxides and TiCoSb, whose gaps reach 2.2 eV, it fell short of all 14 measured coefficients, typically by a third."}, "notes": ["BoltzTraP2 interpolated the bands from 352 k-points that symmetry leaves distinct, and misses further points near the edges by about 1 meV.", "Each mass is that of one parabolic band with as many electrons and the same conductivity or Seebeck coefficient.", "The values without an axis are for grains of all orientations side by side. In so low a symmetry the axes are the conductivity's principal ones, which are found anew at each doping and temperature.", "While one sign of carrier conducts, the coefficient depends on how the relaxation time changes with energy, and not on its length. The second set of values has scattering in proportion to the density of states, which in doped crystals missed measurements by more, nearly always falling short, and sometimes had the wrong sign.", "The highest power factor is sought among the dopings of 10¹⁷ to 10²¹ per cm³ that give the coefficient the carriers' own sign, and leave the Fermi level within 0.5 eV of the gap.", "Doping only moves the Fermi level in the static crystal's bands, which is crude at 10²¹ per cm³. Phonon drag and polarons are left out, and whether the crystal can be so doped or so heated isn't calculated.", "The remaining notes are on the crystal's structure and ground state.", "With spin–orbit coupling a gap in r²SCAN is usually too narrow, so it needn't be nearer the real one than the gap without."], "caution": "The crystal's structure or ground state is in some doubt; see the notes after the results.", "structure": {"cell": {"a": 12.012, "b": 4.039, "c": 6.728, "beta": 97.13}, "sites": [["Y", "4i", 0.1298, 0, 0.4111], ["Bi", "4i", 0.3681, 0, 0.1423], ["O", "4i", 0.052, 0, 0.7092], ["O", "4i", 0.1894, 0, 0.1058], ["O", "4i", 0.3304, 0, 0.466]], "relaxed_in": "r²SCAN", "starting_structure": "a calculated one from the Alexandria database"}, "values": {"net_doping_per_cm3": [1e+18, 1e+19, 1e+20, 1e+21], "seebeck_coefficient_microvolt_per_K": {"300 K": [-546, -349, -165, -48], "600 K": [-639, -441, -248, -95], "900 K": [-696, -498, -303, -132]}, "seebeck_coefficient_with_scattering_by_density_of_states_microvolt_per_K": {"300 K": [-486, -290, -116, -17], "600 K": [-579, -382, -191, -48], "900 K": [-634, -436, -242, -79]}, "seebeck_coefficient_by_axis_microvolt_per_K": {"best conducting": {"300 K": [-550, -353, -170, -48], "600 K": [-642, -445, -252, -91], "900 K": [-694, -496, -300, -122]}, "second": {"300 K": [-547, -350, -165, -33], "600 K": [-630, -432, -238, -76], "900 K": [-681, -482, -287, -115]}, "third": {"300 K": [-527, -330, -146, -93], "600 K": [-649, -452, -266, -156], "900 K": [-746, -548, -357, -197]}}, "conductivity_over_relaxation_time_1e18_per_ohm_m_s": {"300 K": [0.033, 0.33, 3.1, 22], "600 K": [0.028, 0.28, 2.7, 21], "900 K": [0.024, 0.24, 2.4, 20]}, "conductivity_over_relaxation_time_by_axis_1e18_per_ohm_m_s": {"best conducting": {"300 K": [0.052, 0.52, 5.0, 39], "600 K": [0.046, 0.46, 4.5, 36], "900 K": [0.04, 0.4, 3.9, 33]}, "second": {"300 K": [0.035, 0.35, 3.4, 21], "600 K": [0.029, 0.29, 2.8, 19], "900 K": [0.024, 0.24, 2.3, 18]}, "third": {"300 K": [0.012, 0.12, 1.0, 7.1], "600 K": [0.0092, 0.092, 0.88, 8.8], "900 K": [0.0093, 0.093, 0.92, 10]}}, "fermi_level_above_the_conduction_band_bottom_eV": {"300 K": [-0.1, -0.04, 0.04, 0.2], "600 K": [-0.26, -0.14, -0.01, 0.19], "900 K": [-0.44, -0.26, -0.08, 0.16]}, "conductivity_mass_in_electron_masses": {"300 K": [0.86, 0.86, 0.9, 1.3], "600 K": [1.0, 1.0, 1.0, 1.3], "900 K": [1.2, 1.2, 1.2, 1.4]}, "seebeck_mass_in_electron_masses": {"300 K": [1.5, 1.5, 1.5, 1.6], "600 K": [1.5, 1.5, 1.6, 1.7], "900 K": [1.6, 1.6, 1.6, 1.7]}, "highest_power_factor_over_relaxation_time_1e10_W_per_m_K2_s": {"300 K": 8.7, "600 K": 21, "900 K": 36}, "doping_at_that_power_factor_per_cm3": {"300 K": 1e+20, "600 K": 4e+20, "900 K": 8e+20}, "seebeck_coefficient_at_that_power_factor_microvolt_per_K": {"300 K": -146, "600 K": -146, "900 K": -147}, "gap_of_these_bands_eV": 2.47}, "ground_state": {"method": "r²SCAN", "program": "dft", "energy_above_hull_meV_per_atom": 74, "magnetic_order": "none"}, "notes_on_the_results": {"notes": ["The bands have a gap of 2.47 eV, against a gap of 2.68 eV without spin–orbit coupling.", "Within 0.3 eV of their bottom, the conduction bands have minima at a point near k = (0.54, 0, 0.43) (2 valleys) and at the zone-boundary point k = (1, 0, −0.5) (one valley, 0.26 eV higher). Here k is in the reciprocal axes of the conventional cell. Valleys with a barrier of under 15 meV between them count as one.", "The remaining notes are on the crystal's structure and ground state.", "Another structure of this formula, one built by analogy in space group C2/c, lies 23 meV per atom below the crystal.", "Without spin–orbit coupling, a wide gap in r²SCAN of an oxide of Bi is typically within about 10% of the measured edge of absorption."]}, "run_times": {"this_property": ["r²SCAN+SOC single point with band energies, 3 runs (10 atoms, 60 k-points): from 10 s (bands at 80 k-points) to 54 s (bands at 212 k-points) on 16 vCPUs (Intel Xeon), summing to 86 s.", "BoltzTraP2, band interpolation and Boltzmann transport (10 atoms, 6 bands, 352 irreducible k-points): 7 s on 4 vCPUs (AMD EPYC).", "BoltzTraP2, band interpolation and search for valleys (10 atoms, 6 bands, 352 irreducible k-points): 5 s on 4 vCPUs (AMD EPYC).", "Together these used 24 vCPU-minutes."]}}